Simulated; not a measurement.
{"formula": "LiMn(SO4)F", "space_group": "P-1", "property": "effective masses", "method": {"name": "r²SCAN+U without spin–orbit coupling or phonons, as the bare bands' conductivity masses, averaged over each edge's carriers at 300 K", "program": "The DFT code and BoltzTraP2 26.3.1"}, "notes": ["A carrier's mass is the harmonic mean over directions.", "The distance to the next band is the least at one k-point, among the states within 0.1 eV of the edge.", "The moments are held in their order, which a real crystal may have lost at 300 K. Another order, even of nearly the same energy, can halve or double a heavy mass.", "Values are capped at 50 mₑ. A heavier mass is only rough, and the interpolation's noise can make it far too light.", "These masses can depend strongly on the U, and with the same U two codes differed by a quarter in one of our tests. Real carriers in such a crystal may hop as small polarons, which are left out.", "The remaining notes are on the crystal's structure and ground state.", "In our tests on oxides of divalent Mn or Ni, the gap in r²SCAN with a U was mostly too narrow, by up to 1.8 eV.", "r²SCAN+U can choose the wrong magnetic order, or give one to a crystal that really has none."], "caution": "Some of these results are doubtful; see the notes after them.", "values": {"electron_mass_mₑ": 0.6, "electron_masses_by_direction_mₑ": {"at 14° from the normal to the ac plane": 0.53, "at 12° from c": 0.61, "at 11° from the normal to the bc plane": 0.66}, "electron_density_of_states_mass_mₑ": 0.59, "effective_density_of_conduction_states_at_300_K_per_cm3": 1.1e+19, "distance_to_the_next_conduction_band_of_its_spin_eV": 0.46, "hole_mass_mₑ": 26, "hole_masses_by_direction_mₑ": {"at 6° from c": 12, "at 6° from the normal to the bc plane": 41, "at 14° from the normal to the ac plane": "over 50"}, "hole_density_of_states_mass_mₑ": 13, "effective_density_of_valence_states_at_300_K_per_cm3": 1.1e+21, "distance_to_the_next_valence_band_of_its_spin_eV": 0.03}, "structure": {"cell": {"a": 5.193, "b": 5.613, "c": 7.421, "alpha": 106.43, "beta": 108.64, "gamma": 97.8}, "sites": [["Li", "2i", 0.2727, 0.638, 0.3067], ["Mn", "1a", 0, 0, 0], ["Mn", "1b", 0, 0, 0.5], ["S", "2i", 0.3239, 0.6368, 0.7489], ["O", "2i", 0.0888, 0.6423, 0.8216], ["O", "2i", 0.2828, 0.7656, 0.5959], ["O", "2i", 0.3297, 0.3675, 0.6509], ["O", "2i", 0.4068, 0.2378, 0.0806], ["F", "2i", 0.1327, 0.9059, 0.2599]], "relaxed_in": "r²SCAN+U (U = 1.7 eV on Mn)", "starting_structure": "a calculated one from the Materials Project"}, "ground_state": {"method": "r²SCAN+U", "program": "dft", "energy_above_hull_meV_per_atom": 9, "magnetic_order": "antiferromagnetic"}, "notes_on_the_results": {"notes": ["Holes: 12.1 mₑ at 6° from c, 41.0 at 6° from the normal to the bc plane and 140 at 14° from the normal to the ac plane, with a harmonic mean of 26.3. Their density-of-states mass, with all bands and valleys, is 12.7 mₑ. At the edge's own wavevector, the next band of its spin lies 0.10 eV lower. Among the states within 0.1 eV of the edge, that vertical distance falls to about 0.03 eV.", "The magnetic cell is twice as large as the crystal's primitive cell. That folds the bands, so the next band can be the same one, brought from another wavevector."], "on_the_method": {"known_error": "We have no test on magnets or on bands as narrow as its holes', whose masses depend strongly on the functional and the U, and whose real carriers often hop as small polarons."}}, "run_times": {"this_property": ["r²SCAN+U single point with band energies, 5 runs (32 atoms, 120 k-points, spin-polarised): from 52 s (bands at 86 k-points) to 2.7 min (bands at 320 k-points) on 16 vCPUs (Intel Xeon), summing to 8.9 min.", "BoltzTraP2, band interpolation and Boltzmann transport (32 atoms, 10 bands, 394 irreducible k-points): 8 s on 4 vCPUs (AMD EPYC).", "Together these used 2.4 vCPU-hours."]}}